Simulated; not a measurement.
{"material": "Hf0.25Zr0.75O2 with Ga on 12.5% of the cation sites and compensating vacancies on 3.12% of the O sites, stress-free", "series": ["Fluorite oxides with 4 Ga on cation sites and 2 anion vacancies, in a cell of 32 formula units, stress-free: the host changes", "Hf0.25Zr0.75O2 with 4 X on cation sites and 2 anion vacancies, in a cell of 32 formula units, stress-free: the element X changes", "Hf0.25Zr0.75O2 with 2n Ga on cation sites and n anion vacancies, in a cell of 32 formula units, stress-free: the number n changes"], "method": "Plane-wave PAW DFT in our DFT code, with static nuclei, in a neutral periodic cell of 32 formula units, Zr21Hf7Ga4O62. Structures were searched with the learned potential PET-MAD, which also proposed the steps, and relaxed on r²SCAN+rVV10's forces at the k-point (¼, ¼, ¼). Values in r²SCAN, PBEsol and LDA are each relaxed again in that functional, on its own lattice, and HSE06's are single points on the r²SCAN+rVV10 structures. Energies, gaps and charges are taken on four k-points that include Γ, after a search for lower electronic states, which also tries spin in the main method, and in the others if the gap is narrow. A gap is between the last filled and the first empty level there, a defect's included. The smooth cutoff is centred at 570 eV, or 510 eV in HSE06. The cell's edges are free and its angles held. The polar phase's long axis is a, its polar and spacer layers alternate along b, and its polar axis is c. Space groups are those of the pure oxides. The starting state was tested for a plateau by relaxing its atoms further, towards 0.001 eV/Å, and then its cell if they moved, and any fall of over 0.5 meV per formula unit was kept. The reversed states and any minimum on a route weren't tested so. The cations are in one fixed quasi-random arrangement. Coordinations are Hoppe's effective ones, with their weighted bond lengths. The dopants' and vacancies' sites aren't searched again in the reversed state, so it can differ in energy. Uniform reversal is a climbing elastic band on which the rows of anions along c are held in step, as is the ions' net shift along a and b. The atoms are otherwise free. A barrier is its top over the starting state. That top wasn't tested for a second unstable direction, so a lower way may lie beside it. The polarisation is half the charge that a reversal moves along c, by Berry phases. Those phases, and the images' and the reversed state's energies, are at (¼, ¼, ¼). The steepest slope is the field along c at which the band's own path would run downhill throughout. Nothing is relaxed in a field, so it only estimates the intrinsic coercive field. Real films switch by nuclei and moving walls, at lower fields. The free path holds no atoms, and its barrier depends on the cell's size. It was searched with PET-MAD, on which its way between the saddles rests. The other methods have only the saddle that is highest in the main one.", "known_errors": ["The checks against measurements give mean differences, for r²SCAN+rVV10 unless another method is named. Our marks were set beforehand. A value's is in brackets, and changes between compositions or stresses have to be within 50% of their size, with 80% going the right way.", "The polarisation by the tetragonal route, against spontaneous ones inferred from Y-doped HfO2 films: 12% off on 3 values (mark 20%). This met our marks.", "That polarisation, against √3 times the remanent one of (111) HfO2 films with Ce, Y or Zr: 2.1 times as large on 5 values (mark 20%); the changes are 46% off; 2 of 2 go the right way. This missed our marks. A remanent value counts only the part of a film that is polar and switches.", "The steepest slope of a uniform reversal's energy against its polarisation, on the route where it's least, against the coercive fields along c of (111) HfO2 films with Ce, Y or Zr: 7.7 times as large on 5 values (mark 50%). This missed our marks. Films switch by nuclei and moving walls.", "Barriers have no measured values. Other dopants weren't checked, nor the effects of vacancies or strain.", "VASP's r²SCAN+rVV10 differs by 4% on 22 barriers (of 74 meV per formula unit on average).", "In undoped crystals, on 24 barriers (of 106 meV per formula unit on average), the differences from the RPA are 5% for r²SCAN+rVV10, 7% for r²SCAN, 5% for PBEsol, 9% for LDA and 12% for HSE06.", "The free path is searched twice, the second time harder, and the lower sound one is kept. ", "Our DFT code warns that the Berry phases' mesh is coarse, but 2×2×4 k-points changed 15 polarisations by 0.3% at most.", "Another quasi-random arrangement of the dopants changed 48 uniform barriers by 11% on average, and 37 meV per formula unit at most."], "doubts": ["Some of these results are doubtful; see the notes after them."], "starting_state": {"r²SCAN+rVV10": {"a_b_c_A": [5.258, 5.028, 5.07], "volume_per_cation_site_A3": 33.5, "by_element": {"Ga": {"coordination": 5.1, "bond_A": 1.958, "bader_charge_e": 2.0}, "Zr": {"coordination": 6.4, "bond_A": 2.131, "bader_charge_e": 2.68}, "Hf": {"coordination": 6.3, "bond_A": 2.112, "bader_charge_e": 2.72}, "O": {"coordination": 3.2, "bond_A": 2.104, "bader_charge_e": -1.34}}, "mean_anion_shifts_from_fluorite_A": {"tetragonal_along_a": 0.378, "polar_along_c": 0.189, "antipolar_along_c": 0.224}}, "gap_eV": {"r²SCAN+rVV10": 4.3, "HSE06": 5.43}}, "uniform_reversal": {"by the tetragonal structure": {"motion": "The threefold oxygens go back through their fluorite sites, and the same layers end polar.", "no_band_to_a_reversed_state": "In r²SCAN+rVV10 the reversed state relaxed to a structure nearer to the tetragonal phase. It ended 0.26 Å rms from the pure tetragonal phase, with 1 atom over 0.7 Å from its sites, and 9% of the way to the antipolar phase.", "barrier_to_the_tetragonal_phase_meV_per_formula_unit": {"r²SCAN+rVV10": 8.6, "HSE06": 8.0}, "r²SCAN+rVV10": {"tetragonal_minimum": "yes", "anions'_mean_travel_against_the_cations_A": 0.169, "effective_charge_of_an_anion_over_that_travel_e": -1.97, "images": {"charge_switched_uC_per_cm2": [0.0, 4.7, 9.8, 15.3, 19.7, 25.2, 30.8], "energy_meV_per_formula_unit": [0.0, 1.9, 6.0, 8.7, 7.8, 4.3, 1.6], "largest_force_left_eV_per_A": 0.03}}, "top": {"r²SCAN+rVV10": {"a_b_c_A": [5.231, 5.043, 5.08], "volume_per_cation_site_A3": 33.5, "by_element": {"Ga": {"coordination": 4.6, "bond_A": 1.924, "bader_charge_e": 2.0}, "Zr": {"coordination": 6.2, "bond_A": 2.127, "bader_charge_e": 2.69}, "Hf": {"coordination": 6.1, "bond_A": 2.11, "bader_charge_e": 2.73}, "O": {"coordination": 3.1, "bond_A": 2.095, "bader_charge_e": -1.35}}, "mean_anion_shifts_from_fluorite_A": {"tetragonal_along_a": 0.341, "polar_along_c": 0.101, "antipolar_along_c": 0.128}}, "gap_eV": {"r²SCAN+rVV10": 4.24, "HSE06": 5.37}}}, "with the layers changing roles": {"motion": "The spacer layers turn polar as the polar ones turn into spacers. Halfway is the Pbcn structure, or the tetragonal one where the antipolar shift vanishes.", "no_band_to_a_reversed_state": "In r²SCAN+rVV10 the reversed state relaxed to a structure nearer to the tetragonal phase. It ended 0.30 Å rms from the pure tetragonal phase, with 2 atoms over 0.7 Å from its sites, and 15% of the way to the polar phase."}, "across the cation planes": {"motion": "The threefold oxygens go on through a plane of cations, by the Pbcm structure. That moves charge the opposite way to the other two routes.", "barrier_meV_per_formula_unit": {"r²SCAN+rVV10": 140.6, "r²SCAN": 152.2, "PBEsol": 137.0, "LDA": 133.3, "HSE06": 169.9}, "polarisation_uC_per_cm2": {"r²SCAN+rVV10": 76.8, "r²SCAN": 78.0, "PBEsol": 76.2, "LDA": 76.7}, "steepest_slope_as_a_field_there_and_back_MV_per_cm": {"r²SCAN+rVV10": [16.8, 13.3], "r²SCAN": [17.6, 13.9], "PBEsol": [16.3, 13.4], "LDA": [16.8, 13.5]}, "reversed_state's_energy_meV_per_formula_unit": {"r²SCAN+rVV10": 18.8, "r²SCAN": 18.0, "PBEsol": 17.0, "LDA": 18.7}, "r²SCAN+rVV10": {"anions'_mean_travel_against_the_cations_A": 0.825, "effective_charge_of_an_anion_over_that_travel_e": -2.01, "images": {"charge_switched_uC_per_cm2": [0.0, 8.1, 18.4, 30.4, 43.6, 57.6, 71.2, 84.3, 104.4, 119.8, 132.9, 145.0, 153.6], "energy_meV_per_formula_unit": [0.0, 8.4, 38.4, 78.8, 111.8, 131.5, 138.2, 140.8, 127.2, 93.2, 58.1, 27.5, 18.8], "largest_force_left_eV_per_A": 0.04}}, "top": {"r²SCAN+rVV10": {"a_b_c_A": [5.233, 4.951, 5.04], "volume_per_cation_site_A3": 32.65, "by_element": {"Ga": {"coordination": 4.8, "bond_A": 1.968, "bader_charge_e": 1.98}, "Zr": {"coordination": 6.2, "bond_A": 2.127, "bader_charge_e": 2.67}, "Hf": {"coordination": 6.6, "bond_A": 2.13, "bader_charge_e": 2.72}, "O": {"coordination": 3.1, "bond_A": 2.096, "bader_charge_e": -1.34}}, "mean_anion_shifts_from_fluorite_A": {"tetragonal_along_a": 0.377, "polar_along_c": 0.633, "antipolar_along_c": 0.62}}, "gap_eV": {"r²SCAN+rVV10": 3.92, "HSE06": 5.03}}}}, "lowest_free_path_found": {"search": "PET-MAD relaxed 2 paths, towards 1 reversed state. The one that was kept, by its r²SCAN+rVV10 top, began as the route across the cation planes, taken by single rows of oxygen. It has 7 high summits in PET-MAD, of which r²SCAN+rVV10 refined 2.", "barrier_meV_per_formula_unit": {"r²SCAN+rVV10": 68.3, "r²SCAN": 75.1, "PBEsol": 65.6, "LDA": 61.3, "HSE06": 81.3}, "r²SCAN+rVV10": {"barrier_eV_per_cell": 2.19, "barrier_over_the_lowest_uniform_one": 0.49, "rows_of_oxygen_at_the_top": {"under a fifth of the way": 1, "on their way": 4, "over four fifths of the way": 3}}, "top": {"r²SCAN+rVV10": {"a_b_c_A": [5.189, 5.006, 5.091], "volume_per_cation_site_A3": 33.07, "by_element": {"Ga": {"coordination": 5.0, "bond_A": 1.963, "bader_charge_e": 1.99}, "Zr": {"coordination": 6.6, "bond_A": 2.142, "bader_charge_e": 2.68}, "Hf": {"coordination": 6.4, "bond_A": 2.117, "bader_charge_e": 2.72}, "O": {"coordination": 3.3, "bond_A": 2.11, "bader_charge_e": -1.34}}, "mean_anion_shifts_from_fluorite_A": {"tetragonal_along_a": 0.303, "polar_along_c": 0.653, "antipolar_along_c": 0.648}}, "gap_eV": {"r²SCAN+rVV10": 3.99, "HSE06": 5.14}}}, "changes": {"from": "Hf0.25Zr0.75O2, stress-free", "the barrier to uniform reversal across the cation planes, in meV per formula unit": {"r²SCAN+rVV10": 2.0, "r²SCAN": 0.2, "PBEsol": -6.6, "LDA": -6.2, "HSE06": -2.7, "methods_agree_on_the_sign": "too close to tell"}, "the barrier on the lowest free path found, in meV per formula unit": {"r²SCAN+rVV10": 17.2, "r²SCAN": 25.0, "PBEsol": 16.3, "LDA": 15.6, "HSE06": 31.9, "methods_agree_on_the_sign": "yes", "note": "The two paths lead to different reversed states, by different routes, which the methods can rank differently. The two paths differ in kind, as only one has its rows in step at its top."}, "the polarisation that reverses across the cation planes, in μC/cm²": {"r²SCAN+rVV10": 9.9, "r²SCAN": 9.8, "PBEsol": 9.6, "LDA": 10.3, "methods_agree_on_the_sign": "yes"}}, "r²SCAN+rVV10_structure_at_the_top_across_the_cation_planes": {"cell_A": [[10.466, 0.0, 0.0], [0.0, 9.903, 0.0], [0.0, 0.0, 10.08]], "fractional_positions": {"Ga": "0.9958 0.0288 0.9652; 0.2239 0.5063 0.2483; 0.5308 0.5005 0.4418; 0.5007 0.7214 0.7211", "Zr": "0.0177 0.0063 0.4697; 0.9867 0.2335 0.2133; 0.0181 0.5072 0.9592; 0.0105 0.5075 0.4687; 0.9889 0.7381 0.2171; 0.9849 0.7422 0.7141; 0.2347 0.0129 0.2399; 0.2400 0.0223 0.7311; 0.2607 0.2457 0.9815; 0.2684 0.2517 0.4813; 0.2333 0.5168 0.7155; 0.2637 0.7157 0.9803; 0.5042 0.0113 0.9622; 0.5112 0.0151 0.4743; 0.4874 0.7361 0.2354; 0.7296 0.0141 0.2014; 0.7630 0.2308 0.4701; 0.7405 0.5097 0.2170; 0.7310 0.5129 0.7376; 0.7758 0.7504 0.9741; 0.7577 0.7298 0.4855", "Hf": "0.9797 0.2390 0.7139; 0.2673 0.7391 0.4576; 0.4775 0.2485 0.2083; 0.4857 0.2530 0.7126; 0.5214 0.5135 0.9757; 0.7245 0.0044 0.7249; 0.7653 0.2421 0.9676", "O": "0.1201 0.1200 0.0867; 0.1255 0.1583 0.3451; 0.1260 0.1495 0.5941; 0.1213 0.1394 0.8435; 0.0528 0.4172 0.2560; 0.1951 0.4338 0.4909; 0.0500 0.4272 0.7310; 0.2028 0.4298 0.9385; 0.1288 0.6250 0.1035; 0.1265 0.6454 0.3458; 0.1156 0.6485 0.5904; 0.1285 0.6573 0.8437; 0.0538 0.9215 0.2597; 0.2049 0.9292 0.4659; 0.0850 0.9107 0.7049; 0.3131 0.8960 0.9104; 0.3676 0.0958 0.0995; 0.3769 0.1177 0.3487; 0.3762 0.0958 0.6000; 0.3760 0.1349 0.8485; 0.2944 0.3364 0.2166; 0.4549 0.3377 0.4980; 0.3028 0.3276 0.7001; 0.4409 0.3301 0.0075; 0.3905 0.6166 0.0982; 0.3772 0.5849 0.3576; 0.3503 0.6739 0.6262; 0.3826 0.6108 0.8517; 0.2984 0.8209 0.2329; 0.4496 0.8300 0.4410; 0.6195 0.1559 0.0909; 0.6221 0.1344 0.3438; 0.6238 0.1495 0.6016; 0.6180 0.1485 0.8473; 0.5577 0.4286 0.2207; 0.6982 0.4169 0.4405; 0.5507 0.4266 0.7713; 0.7038 0.4316 0.9745; 0.6319 0.6531 0.0944; 0.6311 0.6501 0.3462; 0.6083 0.6224 0.5947; 0.6282 0.6601 0.8494; 0.5472 0.9178 0.1759; 0.6831 0.9144 0.5187; 0.5312 0.9071 0.7526; 0.6891 0.9301 0.9654; 0.8704 0.0974 0.0880; 0.8722 0.0996 0.3429; 0.8721 0.0897 0.5997; 0.8723 0.0992 0.8426; 0.8074 0.3196 0.1970; 0.9411 0.3184 0.4977; 0.7979 0.3227 0.7329; 0.9553 0.3176 0.9737; 0.8835 0.5993 0.0923; 0.8757 0.6108 0.3449; 0.8645 0.5916 0.5991; 0.8793 0.6060 0.8482; 0.8068 0.8294 0.1948; 0.9353 0.8238 0.4935; 0.8052 0.8229 0.7390; 0.9728 0.8430 0.9763"}}, "notes_on_the_results": {"doubts": ["The cell that is listed as the polar phase is strongly distorted, and lies 27% of the way to the tetragonal phase. The other energies count from it.", "On the route across the cation planes, in r²SCAN+rVV10, r²SCAN, PBEsol and LDA, an atom ends on another site than its own, as when it fills a vacancy. That hop is part of the route's energies and of the charge that it moves."]}, "run_times": ["tighter r²SCAN+rVV10 relaxations of the phases in our DFT code, 12 runs (94 atoms): 53 to 98 s each on 8 vCPUs (AMD EPYC 9755).", "one route's r²SCAN+rVV10 relaxations and elastic bands in our DFT code, with starts and steps from PET-MAD, 3 runs (94 atoms): 499 to 1,018 s each on 8 vCPUs (AMD EPYC 9755).", "a search for paths with PET-MAD, and its r²SCAN+rVV10 saddles in our DFT code, 2 runs (94 atoms): 801 to 928 s each on 16 vCPUs (Intel Xeon 6975P-C).", "r²SCAN+rVV10 single points in our DFT code, with a search for lower electronic states and Bader charges (94 atoms): 1,447 s on 8 vCPUs (AMD EPYC 9755).", "the phases, bands and saddle relaxed again in r²SCAN, in our DFT code, with steps from PET-MAD (94 atoms): 1,216 s on 8 vCPUs (AMD EPYC 9755).", "tighter r²SCAN relaxations of the phases in our DFT code (94 atoms): 250 s on 8 vCPUs (AMD EPYC 9755).", "r²SCAN single points in our DFT code, with a search for lower electronic states (94 atoms): 483 s on 8 vCPUs (AMD EPYC 9755).", "the phases, bands and saddle relaxed again in PBEsol, in our DFT code, with steps from PET-MAD (94 atoms): 554 s on 8 vCPUs (AMD EPYC 9755).", "tighter PBEsol relaxations of the phases in our DFT code (94 atoms): 171 s on 8 vCPUs (AMD EPYC 9755).", "PBEsol single points in our DFT code, with a search for lower electronic states (94 atoms): 138 s on 8 vCPUs (AMD EPYC 9755).", "the phases, bands and saddle relaxed again in LDA, in our DFT code, with steps from PET-MAD (94 atoms): 882 s on 8 vCPUs (AMD EPYC 9755).", "tighter LDA relaxations of the phases in our DFT code (94 atoms): 149 s on 8 vCPUs (AMD EPYC 9755).", "LDA single points in our DFT code, with a search for lower electronic states (94 atoms): 120 s on 8 vCPUs (AMD EPYC 9755).", "HSE06 single points in our DFT code, with a search for lower electronic states (94 atoms): 53 s on one H100.", "r²SCAN+rVV10 single points in our DFT code, with a search for lower electronic states and Berry phases (94 atoms): 1,041 s on 8 vCPUs (AMD EPYC 9755).", "r²SCAN single points in our DFT code, with a search for lower electronic states and Berry phases (94 atoms): 877 s on 8 vCPUs (AMD EPYC 9755).", "PBEsol single points in our DFT code, with a search for lower electronic states and Berry phases (94 atoms): 224 s on 8 vCPUs (AMD EPYC 9755).", "LDA single points in our DFT code, with a search for lower electronic states and Berry phases (94 atoms): 206 s on 8 vCPUs (AMD EPYC 9755).", "r²SCAN+rVV10 single points in our DFT code, with a search for lower electronic states, 2 runs (94 atoms): 187 to 248 s each on 8 vCPUs (AMD EPYC 9755)."]}